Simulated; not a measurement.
{"formula": "Ba3Au4In7", "space_group": "C2/m", "property": "plasma frequency and Fermi velocity", "method": {"name": "r²SCAN", "program": "The DFT code and BoltzTraP2 26.3.1", "known_error": "In our tests on 28 metals, its plasma frequencies missed the measured ones by 13% in the median and were mostly too high, most of all in the magnets Fe and FeSn, at 1.7 and 2.6 times the measured."}, "notes": ["BoltzTraP2 interpolated the bands from 8938 irreducible k-points. The sums over the Fermi surface are at 300 K, without spin–orbit coupling. The plasma frequency is Drude's, unscreened. All electrons are taken to have one mean free path λ, which isn't calculated. Correlations that make electrons heavier are left out."], "values": {"plasma_frequency_eV": 3.3, "rms_fermi_velocity_1e5_m_per_s": 4.45, "resistivity_times_mean_free_path_1e-16_ohm_m2": 23.5, "lowest_plasma_frequency_eV": 2.71, "highest_plasma_frequency_eV": 3.7, "resistivity_times_mean_free_path_along_best_axis_1e-16_ohm_m2": 19.6, "resistivity_times_mean_free_path_along_worst_axis_1e-16_ohm_m2": 32.9}, "structure": {"cell": {"a": 17.671, "b": 4.876, "c": 10.426, "beta": 123.55}, "sites": [["Ba", "2a", 0, 0, 0], ["Ba", "4i", 0.3064, 0, 0.3007], ["Au", "4i", 0.1295, 0, 0.8557], ["Au", "4i", 0.3401, 0, 0.7128], ["In", "2c", 0, 0, 0.5], ["In", "4i", 0.1567, 0, 0.4273], ["In", "4i", 0.3265, 0, 0.9728], ["In", "4i", 0.4973, 0, 0.708]], "relaxed_in": "r²SCAN", "starting_structure": "a calculated one from the Alexandria database"}, "ground_state": {"method": "r²SCAN", "program": "dft", "energy_above_hull_meV_per_atom": 47, "magnetic_order": "none"}, "notes_on_the_results": {"notes": ["The plasma frequency is 3.70 eV along b, 3.40 at 6° from the normal to the bc plane and 2.71 at 6° from c, with a root mean square of 3.30. On their own k-mesh, these sums have 0.56 states per eV and atom at the Fermi level.", "The resistivity times λ is 19.6 × 10⁻¹⁶ Ω m² along b, 21.5 at 3° from the normal to the bc plane and 32.9 at 3° from c, with a harmonic mean of 23.5."]}, "run_times": {"this_property": ["r²SCAN single point with band energies, 20 runs (14 atoms, 135 k-points): from 11 s (bands at 64 k-points) to 1.9 min (bands at 1,117 k-points) on 16 vCPUs, summing to 21 min.", "BoltzTraP2, band interpolation and Boltzmann transport, 4 runs (14 atoms, 7 bands): from 3 s (64 irreducible k-points) to 9 s (1,224 irreducible k-points) on 4 vCPUs (AMD EPYC), summing to 21 s.", "BoltzTraP2, band interpolation and Boltzmann transport, 2 runs (14 atoms, 7 bands): 28 s (3,333 irreducible k-points) and 3.9 min (8,938 irreducible k-points) on 32 vCPUs.", "Together these used 8.0 vCPU-hours."]}}